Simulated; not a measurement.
{"formula": "Co2HfGa", "space_group": "Fm-3m", "property": "surface energy and work function", "of": {"face": "(1 1 0)", "termination": "Co2HfGa, with Co2HfGa at 2.15 Å beneath it as cut"}, "method": {"name": "r²SCAN on a slab", "program": "dft", "known_error": "In our r²SCAN tests on four faces of Fe and Ni, work functions were 0.25 to 1.0 eV too low, and Fe's mean surface energy matched measurement; other magnets' are untested."}, "notes": ["The slab was started in the crystal's magnetic order, and no other was tried at the face.", "The surface stress is rough: in our test on one face of a metal, it went from 0.8 to 1.9 N/m with the mesh and the thickness.", "The moments are sizes, for each element's outermost atoms, however deep those lie. Each is within a sphere whose radius is about 0.4 of its atom's shortest bond, so a change in that bond at the face changes the value by that alone.", "The cut breaks 15.8 Co–Co (3.05 Å), 15.8 Co–Ga (2.61 Å), 15.8 Co–Hf (2.61 Å) and 15.8 Hf–Ga (3.05 Å) bonds per nm², for the two new faces together.", "The slab is bare and stoichiometric. A learned potential (PET-OMat) chose its cut and starting positions, from which r²SCAN relaxed it. A reconstruction may have been missed, and no other thickness was tried.", "The values leave out spin–orbit coupling.", "The remaining notes are on the crystal's structure and ground state.", "r²SCAN can give a metal moments that are too large, or that the real one lacks, and can choose the wrong order."], "caution": "The crystal's structure or ground state is in some doubt; see the notes after the results.", "structure": {"cell": {"a": 6.02}, "sites": [["Co", "8c", 0.25, 0.25, 0.25], ["Hf", "4a", 0, 0, 0], ["Ga", "4b", 0.5, 0.5, 0.5]], "relaxed_in": "r²SCAN", "starting_structure": "a calculated one from the Materials Project", "slab": {"atoms": 24, "thickness_A": 12.9, "surface_cell": {"a": 4.31, "b": 5.88, "gamma": 90.0}}}, "values": {"surface_energy_J_per_m2": 2.17, "work_function_eV": 4.29, "tensile_surface_stress_averaged_over_directions_N_per_m": 2.6, "outer_atoms_move_out_from_slab_middle_A": {"Co": -0.05, "Hf": 0.02, "Ga": 0.0}, "moment_within_spheres_of_topmost_atoms_μB": {"Co": 1.45}, "their_moment_within_spheres_in_the_crystal_μB": {"Co": 1.21}}, "ground_state": {"method": "r²SCAN", "program": "dft", "energy_above_hull_meV_per_atom": 0, "magnetic_order": "antiferromagnetic"}, "notes_on_the_results": {"notes": ["The remaining notes are on the crystal's structure and ground state.", "In its magnetic order, a distortion strains the crystal by up to 2.4%, which is averaged out in the structure that is given."]}, "run_times": {"this_property": ["The learned potential PET-OMat, first guess at the structure, which DFT may not use (8 atoms): 7 s on 4 vCPUs (Intel Xeon).", "The learned potential PET-OMat, screening and relaxations of candidate slabs, 3 runs (at most 96 atoms): from 29 s (1 face) to 67 s (8 faces) on 16 vCPUs, summing to 2.2 min.", "r²SCAN relaxation in a fixed cell, 6 runs (spin-polarised, cell with vacuum): from 25 s (16 atoms, 81 k-points, 4 steps) to 3.5 min (32 atoms, 36 k-points, 8 steps) on 16 vCPUs (AMD EPYC), summing to 14 min.", "r²SCAN single point, 11 runs (spin-polarised): from 17 s (8 atoms, 2,028 k-points) to 5.9 min (48 atoms, 52 k-points, cell with vacuum) on 16 vCPUs (AMD EPYC), summing to 19 min.", "Together these used 9.5 vCPU-hours.", "These runs were for 6 cuts of its faces together."]}}